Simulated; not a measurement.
{"formula": "WSe2", "space_group": "P6_3/mmc", "property": "point defect", "of": {"defect": "Ru on W's site"}, "method": {"name": "DD-RSH-CAM supercell at one k-point, with the atoms relaxed from where r²SCAN+rVV10 left them after a search in PBEsol, and corrected for its size, with r²SCAN+rVV10's changes of energy in a larger supercell of 114 atoms", "program": "VASP 6.6.1, with our DFT code for the band gap and the permittivities, and pydefect 0.10.1 for the correction", "known_error": "Only four levels of V to Ni in semiconductors were checked, which were 0.5 eV from measured ones on average and up to 1.2; those tests had no larger supercell, no relaxation in the hybrid and no 4d or 5d guest. This method failed a later check on impurities of many sorts, though it would have passed without the cases in Ge. It missed 6 of 24 measured levels, and we allowed at most a fifth. With each missed one put at a band edge, it was off by 19% of the gap on average, and a guess of mid-gap by 28%. That leaves out 82 more, which it hadn't settled or hadn't been run for. Of the 17 in hosts other than Ge it missed 3, and was off by 14%, against that guess's 25%."}, "notes": ["Charges from +2 to −4 were calculated, in a supercell of 54 atoms whose images lie 9.9 Å apart. There, at one mean-value k-point, away from Γ, VASP relaxed 29 defect structures with PBEsol, and then, with r²SCAN+rVV10, the best at each charge that the defect held. A relaxation stops, often at its first step in the second functional, once it is predicted to gain under 4 meV more in the first or 8 meV in the second, and that gain is counted. One that runs out of steps may have up to 50 meV left. The size correction (after Kumagai and Oba) uses a static permittivity of 6.4 to 14.6 by axis.", "Each charge's spin was chosen at a k-point that splits degenerate levels, and in PBEsol unless another came close there, so a higher one may be the true one. Only the nearest neighbours are listed, so longer bonds may be left out.", "The remaining notes are on the crystal's structure and ground state.", "The gap in r²SCAN+rVV10 is typically 20 to 30% too narrow, by our tests."], "values": {"host_band_gap_eV": 1.52, "stable_charges": [1, 0, -1], "transition_levels": [{"charges": "+1/0", "above_valence_band_eV": 0.49, "below_conduction_band_eV": 1.03}, {"charges": "0/-1", "above_valence_band_eV": 1.35, "below_conduction_band_eV": 0.17}], "capture_of_a_carrier": {"charge_before": 1, "captures": "electron", "zero_phonon_line_eV": 1.03, "relaxation_energy_eV": 0.16, "mean_phonon_energy_meV": 16, "huang_rhys_factor": 9.6, "classical_barrier_to_nonradiative_capture_eV": 1.22, "emission_peak_if_radiative_eV": 0.87, "emission_width_at_300_K_eV": 0.21}}, "structure": {"cell": {"a": 3.3, "c": 13.149}, "sites": [["W", "2c", "1/3", "2/3", 0.25], ["Se", "4f", "1/3", "2/3", 0.6233]], "relaxed_in": "r²SCAN+rVV10", "starting_structure": "a measured one from the Crystallography Open Database"}, "ground_state": {"method": "r²SCAN+rVV10", "program": "our DFT code", "energy_above_hull_meV_per_atom": 0, "magnetic_order": "none"}, "notes_on_the_results": {"notes": ["VASP then relaxed the perfect cell and six of the defect's structures in DD-RSH-CAM, on the same lattice but without dispersion forces. The perfect cell's atoms moved by up to 0.02 Å, which gained 0.21 eV, and the defect's structures were given the same moves beforehand. The valence-band top is the perfect cell's highest level, moved by r²SCAN's step from its k-point to the true top. The gap of 1.52 eV is DD-RSH-CAM's by our DFT code on r²SCAN's structure, plus the 0.02 eV by which relaxing widened it at the cell's k-point. These values leave out spin–orbit coupling, which narrows the ground state's gap by 0.08 eV. DD-RSH-CAM's share of exact exchange falls from 100% at short range to 8% at long range, which is the inverse of the crystal's electronic permittivity, and is half way between at 0.4 Å. Where a band edge is made of d levels whose shell isn't full, DD-RSH-CAM's gap can be far too wide: by 1 to 3 eV in the monoxides from MnO to NiO (Liu et al., 2020, J. Phys.: Condens. Matter 32, 015502). In our tests it is 0.7 eV too wide in TiO₂, whose shell is empty, and in LiCoO₂, whose cobalt has no moment, it is 6.5 eV where HSE06 gives 4.2.", "With r²SCAN+rVV10, VASP also relaxed the states that are stable or nearly so in a larger supercell, of 114 atoms whose images lie 14.4 Å apart, and corrected them likewise. That changed their energies by +0.01 eV at +2, +0.09 eV at +1, +0.16 eV at 0, +0.14 eV at −1 and +0.17 eV at −2. DD-RSH-CAM wasn't run in that cell, and its energies at those charges are given the same changes.", "As the Fermi level rises through the gap, the defect's charge goes from +1 to 0, then −1. (+1/0) lies 0.49 eV above the valence-band top and 1.03 eV below the conduction-band bottom. (0/−1) lies 1.35 eV above the valence-band top and 0.17 eV below the conduction-band bottom.", "Counting from the valence-band top, the study from r²SCAN+rVV10's energies, in HSE06's gap of 1.5 eV, has (+2/+1) at 0.11 eV; (+1/0) at 0.57 eV; (0/−1) at 1.32 eV. That puts (+2/+1) 1.39 eV, (+1/0) 0.93 eV and (0/−1) 0.18 eV below HSE06's conduction-band bottom.", "At a charge of −1, with one unpaired electron and 74% of the atoms' spin on two W and one Ru, it has 6 Se at 2.42 to 2.50 Å, where W had 6 Se at 2.51 Å, and lies 0.3 Å off the site. At a charge of 0, it has 6 Se at 2.41 to 2.50 Å, where W had 6 Se at 2.51 Å, and lies 0.3 Å off the site. At a charge of +1, with one unpaired electron and 80% of the atoms' spin on two W and one Ru, it has 6 Se at 2.44 to 2.50 Å, where W had 6 Se at 2.51 Å.", "In DD-RSH-CAM some of the charge is in a band at a charge of −4, so that state is left out.", "The defect's own relaxation in DD-RSH-CAM gained 0.00 eV at +2, 0.00 eV at +1, 0.00 eV at 0, 0.01 eV at −1 and 0.01 eV at −2.", "At a charge of +1 the defect can capture an electron from the conduction-band bottom, which frees 1.03 eV. The atoms then move, by 2.7 amu^½ Å in mass-weighted distance, and give 0.16 eV to phonons, so the emission peaks at 0.87 eV. By the forces that set off that motion, the phonons' mean energy is 16 meV, and so the Huang–Rhys factor is 9.6. That makes the band 0.12 eV wide at half its height in the cold, and 0.21 eV at 300 K. The two states' parabolas cross 1.2 eV up, which is the classical barrier to capture without light. Any error in DD-RSH-CAM's gap passes into these energies. Stiff modes rule the phonons' mean energy, so the Huang–Rhys factor is a lower bound. This isn't the light of a transition within Ru's own d or f shells, which wasn't calculated. This hybrid's light wasn't checked against measurement.", "Where Ru has a partly filled d or f shell, its levels are less sure, since its starting structures and spins come from semilocal functionals, and a hybrid too can misplace such a shell. Not every starting structure settled in the search for a distortion that traps a hole at a charge of −2, so a lower state at a charge of −1 may have been missed.", "The functionals r²SCAN+rVV10, HSE06 and DD-RSH-CAM agree that this defect can turn positive (a donor level) or negative (an acceptor level), but not on its charges: in r²SCAN+rVV10 it is stable at a charge of +2, +1, 0 and −1; in HSE06 and DD-RSH-CAM at +1, 0 and −1. A level counts here however deep it is, and needn't dope the crystal. Of the levels that can be compared, (+1/0) differs most: r²SCAN+rVV10, HSE06 and DD-RSH-CAM put it 38%, 32% and 32% of the way up their gaps, and differ by 6% of the gap. These results aren't independent: each hybrid starts from r²SCAN+rVV10's structures and spins and tries no other charge, and r²SCAN+rVV10 takes HSE06's band edges.", "Across a series of dopants on W's site in this crystal, r²SCAN+rVV10, HSE06 and DD-RSH-CAM mostly agree on the trend of the levels that all three give as values. Among 15 dopants, 109 pairs of those levels have the same charges and lie at least 5% of the gap apart in some functional, and all three put 108 of these pairs in the same order. That leaves out any level that one of them doesn't settle, on which they may agree less. On whether a dopant can turn positive, negative, both or neither anywhere in the gap, they agree for 13 of the 15 whose stable charges all three give."]}, "run_times": {"this_property": ["Our DFT code, r²SCAN DFPT permittivity and Born charges with their ground state (6 atoms, 128 k-points, further k-points of its own for the field's response): 41 s on 4 vCPUs (Intel Xeon).", "Our DFT code, RPA@r²SCAN dielectric matrix at one q-point with its ground state (6 atoms, 9 k-points, 1,113 empty bands, 150 eV screening cutoff): 21 s on 16 vCPUs (Intel Xeon).", "Our DFT code, DD-RSH-CAM single point (6 atoms, 128 k-points): 33 s on 16 vCPUs (Intel Xeon).", "Our DFT code, DD-RSH-CAM's screened stand-in single point with band energies (6 atoms, 128 k-points, bands at 3 k-points): 23 s on 16 vCPUs (AMD EPYC).", "Our DFT code, r²SCAN single point, 2 runs (6 atoms): 4 s (363 k-points) and 6 s (98 k-points) on 4 vCPUs.", "Our DFT code, r²SCAN single point with band energies, 3 runs (6 atoms): from 4 s (98 k-points, bands at 27 k-points) to 15 s (243 k-points, bands at 4 k-points) on 4 vCPUs, summing to 28 s.", "Our DFT code, HSE06 single point with band energies (6 atoms, 128 k-points, bands at 3 k-points): 21 s on 16 vCPUs (AMD EPYC).", "Our DFT code, r²SCAN DFPT Γ-point phonons, permittivity and Born charges with their ground state (6 atoms, 128 k-points, further k-points of its own for the field's response): 44 s on 4 vCPUs (AMD EPYC 9R45).", "pydefect, finite-size charge corrections, 38 runs: 1 to 4 s each on 4 vCPUs (AMD EPYC), summing to 87 s.", "Its runs, timed or not, include those on the perfect crystal, and the semilocal search for the defect's structures."]}}